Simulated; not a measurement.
{"material": "amorphous SiO₂/largely crystalline HfO₂ with an oxide layer of 75% V and 25% Mg", "family": "dipole layers between amorphous silica and largely crystalline hafnia", "design": {"dopant": "Mg", "codopant": "V", "share": 75}, "added_cations_1e14_per_cm2": {"Mg": 1.81, "V": 5.44}, "method": "Learned potentials made this structure. NEP89 quenched the two films, and PET-MAD relaxed them, and then, with every mass set to 25 u, melted the middle of the stack at 5000 K, held it at 3200 K for 4.5 ps, cooled it to 1400 K in 9 ps and then to 100 K, and relaxed it. r²SCAN at 500 eV (PAW, Γ point, dipole correction) then relaxed it for up to 12 steps, towards 0.12 eV/Å. Atoms tagged 0 stayed where the potentials put them, and those tagged 2 moved as one body. The undoped stacks' and crystalline oxides' values were calculated beforehand in the DFT code, with the same PAW files. A threshold shift is the vacuum step of a blank, which is the same stack with a layer of HfO₂, less this stack's.", "check_against_measurements": "This method missed its check: for six elements, differences between mean shifts were 0.32 V off, where 0.25 was allowed and predicting no change gives 0.44. That supports a large change's direction, and not its size. The other quantities are unchecked. No measured shift was compared for V.", "limits": "There is no silicon channel, gate metal or fixed charge, and the layer was put at the interface by hand. The potentials have no explicit long-range electrostatics. PET-MAD's energies favour large dipoles more than r²SCAN's do, so it probably exaggerates differences between layers. The slab's free faces can set its gap. The melt's height is fixed by an assumed volume for each oxide, which the added thickness mostly repeats.", "note": "This is one small glass. Its step scatters from glass to glass by 0.6 to 1.2 V, depending on the layer, so only the mean of many is a prediction. A state's shares are as the DFT code divides it among the atoms, and another division would give other shares.", "zero_of_the_shifts": "The blank only adds HfO₂ to HfO₂, which should shift nothing, yet its vacuum step lies 0.26 ± 0.05 V from that of the stack with no layer, for an unknown cause. So the zero of these shifts is unsure by about that much, and those from the blank were mostly more negative than the measured ones. This layer's mean shift is negative from the blank and positive from the stack with no layer, so the calculation doesn't show which way it moves a threshold.", "threshold_shift_of_all_cells_V": {"mean": -0.154, "standard_error": 0.07, "cells": 122, "mean_from_the_stack_with_no_layer": 0.121}, "r2SCAN": {"vacuum_step_hafnia_less_silica_eV": -0.606, "slab_gap_eV": 2.102, "highest_filled_state_shares": {"Si": 0.0, "O": 0.94, "Hf": 0.04, "Mg": 0.0, "V": 0.01}, "lowest_empty_state_shares": {"Si": 0.0, "O": 0.25, "Hf": 0.03, "Mg": 0.0, "V": 0.72}, "threshold_shift_V": -0.902, "largest_force_left_eV_per_angstrom": 0.114, "dopants": {"Mg": {"effective_coordination_number": 3.49, "oxygen_bond_angstrom": 1.949, "share_of_its_oxygens_on_Si": 0.78, "share_of_its_oxygens_on_Hf": 0.33}, "V": {"effective_coordination_number": 4.14, "oxygen_bond_angstrom": 1.742, "share_of_its_oxygens_on_Si": 0.19, "share_of_its_oxygens_on_Hf": 0.77}}, "Si_O_Si_bridges": 41, "oxygens_on_one_Si": 14, "O_O_bonds": 0}, "structure_from_the_learned_potentials": {"cell_angstrom": [10.5, 10.5, 30.0], "elements": "Si O O O O O O Si O Si O O Si O Si Si O O O O O O O Si O Si Si Si O Si O O Si O Si O O O Si Si O O O O O O Si Si O O O O O O Si Si O O O O O Si Si O O O O Si O Si O Si O Hf Hf O Hf Hf Hf O O Hf Hf O O Hf Hf O Hf O O O O O O O Hf O Hf Hf O O O Hf O O O O O O Hf O O Hf O O O Hf O O O Hf O O O Hf O Hf O O O O O O O Hf Hf O Hf Hf O O O O O Mg O O O O V O O V O O V Mg V O V O O O O O O V O", "tags": "0001010101010001011001101010100111000001011010011110001100101100101111101222212122212212112121222111122122112211111112222221122111212121122121111111111111111111111111111", "positions_angstrom": [[4.192, 7.309, 6.526], [10.113, 2.678, 7.202], [5.676, 0.878, 5.404], [3.704, 3.595, 10.258], [7.445, 2.252, 6.909], [9.858, 0.197, 15.582], [2.158, 2.069, 6.68], [5.984, 0.238, 16.913], [2.629, 6.923, 6.298], [10.481, 3.459, 15.199], [1.363, 6.406, 8.626], [5.462, 7.304, 12.898], [7.486, 5.762, 8.86], [6.693, 7.176, 8.747], [5.198, 10.013, 6.223], [8.593, 0.293, 10.035], [8.448, 8.192, 6.659], [7.705, 5.221, 10.354], [7.74, 8.086, 11.578], [10.499, 6.681, 6.259], [5.989, 3.708, 5.536], [4.662, 0.908, 11.029], [10.28, 7.349, 10.488], [3.377, 1.341, 7.476], [10.138, 8.749, 12.597], [1.363, 6.176, 6.999], [1.694, 1.917, 13.031], [5.959, 2.256, 6.286], [7.326, 0.492, 10.963], [1.162, 3.162, 7.362], [6.44, 9.789, 7.244], [8.618, 3.558, 12.2], [0.761, 6.092, 10.101], [9.984, 0.117, 10.819], [8.837, 1.728, 7.507], [5.156, 6.067, 6.166], [8.263, 9.516, 9.062], [6.666, 4.734, 7.906], [5.213, 7.354, 9.364], [8.968, 4.864, 11.358], [4.788, 8.552, 5.62], [5.237, 8.507, 10.532], [2.152, 5.799, 10.926], [4.737, 2.256, 7.386], [5.924, 9.788, 12.693], [1.644, 3.34, 8.918], [6.424, 5.077, 6.312], [6.194, 8.405, 11.958], [6.629, 5.016, 13.629], [7.85, 7.103, 15.468], [10.411, 5.049, 15.405], [8.926, 6.031, 8.177], [8.643, 1.626, 9.114], [3.774, 10.405, 6.892], [5.996, 0.709, 11.85], [9.315, 7.612, 11.805], [4.245, 7.67, 8.123], [7.83, 5.786, 5.811], [4.695, 6.003, 10.084], [1.404, 4.589, 6.675], [1.88, 9.437, 11.123], [0.557, 9.912, 11.85], [8.938, 6.659, 6.666], [8.978, 0.225, 6.894], [6.375, 1.826, 12.925], [2.813, 1.052, 8.973], [10.31, 4.794, 10.429], [2.541, 2.493, 9.977], [1.854, 2.178, 11.399], [3.612, 5.091, 10.883], [6.332, 9.243, 16.35], [8.029, 9.513, 7.452], [2.28, 7.351, 20.101], [9.494, 1.449, 24.169], [4.247, 9.282, 23.068], [0.748, 7.843, 24.593], [5.995, 1.447, 24.17], [0.516, 2.896, 18.607], [9.494, 6.698, 24.168], [0.674, 7.035, 17.796], [2.496, 8.165, 22.776], [7.744, 9.285, 23.072], [2.496, 6.695, 24.165], [3.862, 8.419, 17.92], [0.742, 5.402, 24.535], [0.746, 4.031, 23.067], [9.385, 5.344, 20.378], [7.74, 5.405, 24.542], [2.25, 0.825, 20.585], [0.644, 9.772, 20.942], [7.746, 2.597, 24.596], [5.623, 3.049, 15.008], [5.996, 2.917, 22.78], [9.862, 7.253, 20.18], [7.747, 7.846, 24.596], [4.245, 7.843, 24.594], [7.744, 4.035, 23.07], [4.17, 1.401, 20.733], [0.676, 8.457, 19.216], [5.782, 0.392, 20.382], [7.755, 9.302, 20.973], [2.496, 2.915, 22.775], [4.243, 2.594, 24.594], [6.045, 5.038, 20.326], [7.741, 0.156, 24.544], [9.484, 0.196, 22.585], [0.286, 8.136, 15.337], [5.676, 4.241, 18.533], [0.748, 2.593, 24.593], [2.491, 0.191, 22.583], [2.656, 5.364, 20.368], [8.449, 7.29, 17.787], [4.233, 4.266, 20.979], [4.397, 4.885, 17.248], [3.464, 3.224, 16.311], [9.16, 6.113, 12.419], [4.626, 6.58, 19.863], [0.746, 9.281, 23.068], [9.494, 8.169, 22.78], [5.991, 0.194, 22.584], [0.742, 0.152, 24.537], [4.245, 4.032, 23.067], [2.492, 5.441, 22.583], [5.14, 0.273, 18.346], [9.308, 9.445, 19.035], [5.996, 6.695, 24.169], [5.99, 5.444, 22.582], [3.005, 0.012, 17.531], [0.54, 1.885, 20.522], [2.826, 4.884, 18.434], [4.246, 0.152, 24.54], [4.61, 9.146, 20.814], [5.996, 8.168, 22.781], [2.578, 9.719, 19.42], [9.483, 5.445, 22.583], [7.443, 3.186, 13.75], [9.346, 0.557, 20.336], [9.495, 2.919, 22.78], [2.496, 1.446, 24.167], [9.911, 6.693, 16.392], [4.245, 5.401, 24.539], [9.807, 4.485, 18.653], [7.762, 4.152, 20.945], [0.853, 4.54, 20.798], [4.08, 4.951, 12.443], [3.512, 10.037, 10.464], [9.593, 1.57, 18.533], [3.196, 2.003, 13.72], [1.008, 9.695, 17.531], [7.505, 6.518, 20.164], [4.197, 2.243, 15.171], [7.13, 1.269, 16.757], [6.623, 8.582, 18.808], [5.114, 5.741, 13.61], [7.508, 1.305, 20.369], [4.601, 0.712, 16.034], [3.854, 8.126, 19.572], [8.972, 1.549, 16.673], [6.967, 7.626, 16.788], [0.821, 3.011, 13.861], [8.008, 8.186, 19.627], [0.45, 2.728, 16.566], [2.236, 10.467, 15.582], [0.94, 0.482, 13.057], [5.737, 6.507, 17.076], [2.293, 1.601, 18.526], [8.922, 2.889, 15.056], [0.671, 9.754, 15.807], [4.379, 5.628, 15.092]]}, "structure_after_r2SCAN": {"cell_angstrom": [10.5, 10.5, 30.0], "elements": "Si O O O O O O Si O Si O O Si O Si Si O O O O O O O Si O Si Si Si O Si O O Si O Si O O O Si Si O O O O O O Si Si O O O O O O Si Si O O O O O Si Si O O O O Si O Si O Si O Hf Hf O Hf Hf Hf O O Hf Hf O O Hf Hf O Hf O O O O O O O Hf O Hf Hf O O O Hf O O O O O O Hf O O Hf O O O Hf O O O Hf O O O Hf O Hf O O O O O O O Hf Hf O Hf Hf O O O O O Mg O O O O V O O V O O V Mg V O V O O O O O O V O", "tags": "0001010101010001011001101010100111000001011010011110001100101100101111101222212122212212112121222111122122112211111112222221122111212121122121111111111111111111111111111", "positions_angstrom": [[4.192, 7.309, 6.526], [10.113, 2.678, 7.202], [5.676, 0.878, 5.404], [3.73, 3.575, 10.209], [7.445, 2.252, 6.909], [9.949, 0.038, 15.417], [2.158, 2.069, 6.68], [6.126, 0.003, 16.632], [2.629, 6.923, 6.298], [10.568, 3.336, 15.046], [1.363, 6.406, 8.626], [5.414, 7.283, 12.924], [7.486, 5.762, 8.86], [6.693, 7.176, 8.747], [5.198, 10.013, 6.223], [8.656, 0.288, 10.028], [8.448, 8.192, 6.659], [7.702, 5.222, 10.351], [7.703, 8.019, 11.563], [10.499, 6.681, 6.259], [5.989, 3.708, 5.536], [4.815, 0.845, 10.887], [10.265, 7.313, 10.454], [3.377, 1.341, 7.476], [10.098, 8.768, 12.491], [1.363, 6.176, 6.999], [1.804, 1.807, 12.954], [5.959, 2.256, 6.286], [7.506, 0.479, 11.098], [1.162, 3.162, 7.362], [6.44, 9.789, 7.244], [8.587, 3.541, 12.184], [0.756, 6.057, 10.094], [10.111, 0.11, 10.688], [8.837, 1.728, 7.507], [5.156, 6.067, 6.166], [8.263, 9.516, 9.062], [6.666, 4.734, 7.906], [5.213, 7.354, 9.364], [8.959, 4.843, 11.352], [4.788, 8.552, 5.62], [5.228, 8.481, 10.546], [2.149, 5.748, 10.906], [4.737, 2.256, 7.386], [5.939, 9.765, 12.682], [1.644, 3.34, 8.918], [6.424, 5.077, 6.312], [6.173, 8.362, 11.978], [6.593, 4.964, 13.604], [8.055, 7.05, 15.103], [10.494, 4.932, 15.113], [8.926, 6.031, 8.177], [8.643, 1.626, 9.114], [3.774, 10.405, 6.892], [6.075, 0.673, 11.829], [9.289, 7.585, 11.763], [4.245, 7.67, 8.123], [7.83, 5.786, 5.811], [4.69, 5.99, 10.052], [1.404, 4.589, 6.675], [1.93, 9.338, 11.053], [0.607, 9.851, 11.752], [8.938, 6.659, 6.666], [8.978, 0.225, 6.894], [6.318, 1.814, 12.925], [2.813, 1.052, 8.973], [10.301, 4.761, 10.416], [2.564, 2.48, 9.939], [1.906, 2.084, 11.334], [3.62, 5.066, 10.847], [6.39, 9.017, 16.004], [8.029, 9.513, 7.452], [2.389, 7.001, 19.745], [9.592, 1.026, 23.85], [4.344, 8.859, 22.749], [0.846, 7.42, 24.274], [6.093, 1.024, 23.851], [0.8, 2.754, 18.433], [9.592, 6.275, 23.849], [0.806, 6.794, 17.414], [2.594, 7.742, 22.457], [7.842, 8.862, 22.752], [2.594, 6.272, 23.846], [3.96, 8.12, 17.472], [0.84, 4.979, 24.216], [0.843, 3.608, 22.748], [9.431, 5.01, 20.065], [7.838, 4.982, 24.222], [2.426, 0.454, 20.292], [0.783, 9.44, 20.606], [7.844, 2.174, 24.276], [5.743, 3.038, 15.077], [6.094, 2.494, 22.461], [9.926, 6.929, 19.809], [7.844, 7.423, 24.277], [4.343, 7.42, 24.275], [7.842, 3.612, 22.75], [4.366, 0.912, 20.482], [0.781, 8.146, 18.866], [5.988, -0.084, 20.07], [7.729, 8.822, 20.65], [2.593, 2.492, 22.455], [4.341, 2.171, 24.275], [6.15, 4.651, 19.985], [7.838, -0.268, 24.225], [9.581, -0.228, 22.265], [0.549, 8.048, 14.962], [5.734, 3.85, 18.2], [0.846, 2.17, 24.274], [2.589, -0.232, 22.264], [2.724, 5.024, 20.091], [8.623, 7.052, 17.428], [4.336, 3.95, 20.669], [4.416, 4.754, 17.17], [3.484, 3.051, 16.13], [9.182, 6.094, 12.401], [4.57, 6.031, 19.075], [0.844, 8.858, 22.748], [9.592, 7.746, 22.461], [6.088, -0.229, 22.265], [0.84, -0.271, 24.218], [4.343, 3.609, 22.748], [2.59, 5.018, 22.263], [5.285, -0.064, 18.062], [9.422, 9.161, 18.766], [6.094, 6.272, 23.85], [6.087, 5.021, 22.263], [3.17, -0.232, 17.236], [0.781, 1.6, 20.333], [2.672, 4.27, 18.252], [4.344, -0.271, 24.22], [4.787, 8.592, 20.385], [6.094, 7.745, 22.461], [2.745, 9.336, 19.099], [9.581, 5.022, 22.264], [7.449, 3.132, 13.755], [9.584, 0.304, 20.031], [9.593, 2.496, 22.461], [2.593, 1.022, 23.848], [10.044, 6.628, 15.96], [4.343, 4.978, 24.219], [9.848, 4.135, 18.395], [7.832, 3.768, 20.614], [0.915, 4.19, 20.471], [4.09, 4.905, 12.399], [3.564, 10.011, 10.447], [9.886, 1.318, 18.324], [3.328, 1.916, 13.565], [1.17, 9.435, 17.221], [7.562, 6.143, 19.76], [4.326, 2.158, 15.035], [7.31, 0.997, 16.554], [6.78, 8.263, 18.388], [5.08, 5.692, 13.595], [7.678, 0.878, 20.096], [4.755, 0.587, 15.806], [3.941, 7.763, 19.104], [9.134, 1.427, 16.54], [7.116, 7.429, 16.459], [0.902, 2.899, 13.714], [8.145, 7.844, 19.27], [0.6, 2.627, 16.388], [2.364, 10.448, 15.348], [1.041, 0.368, 12.985], [6.001, 6.199, 16.711], [2.475, 1.272, 18.293], [9.006, 2.77, 14.948], [0.823, 9.661, 15.512], [4.279, 5.523, 15.04]]}, "run_times": ["melt and quench of 2 cells with the learned potential PET-MAD, 64 runs (169 atoms): 4,422 to 5,879 s each on 4 vCPUs (AMD EPYC).", "r²SCAN relaxation, 128 runs (169 atoms): 109 to 1,428 s each on 16 vCPUs (AMD EPYC, Intel Xeon).", "HSE06 single point, 4 runs (169 atoms): 686 to 1,022 s each on 16 vCPUs (AMD EPYC)."]}